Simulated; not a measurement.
{"formula": "CsLiNbF6", "space_group": "P312", "property": "effective masses", "method": {"name": "r²SCAN without spin–orbit coupling or phonons, as the bare bands' conductivity masses, averaged over each edge's carriers at 300 K", "program": "The DFT code and BoltzTraP2 26.3.1"}, "notes": ["A carrier's mass is the harmonic mean over directions.", "The distance to the next band is the least at one k-point, among the states within 0.1 eV of the edge.", "A density-of-states mass is that of one band with both spins which would hold as many carriers.", "The moments are held in their order, which a real crystal may have lost at 300 K. Another order, even of nearly the same energy, can halve or double a heavy mass.", "Values are capped at 50 mₑ. A heavier mass is only rough, and the interpolation's noise can make it far too light.", "Coordinates of k are in the reciprocal axes of the conventional cell.", "The remaining notes are on the crystal's structure and ground state.", "r²SCAN can choose the wrong magnetic order, or give one to a crystal that really has none."], "caution": "Some of these results are doubtful; see the notes after them.", "structure": {"cell": {"a": 5.44, "c": 6.45}, "sites": [["Cs", "1a", 0, 0, 0], ["Li", "1d", "1/3", "2/3", 0.5], ["Nb", "1f", "2/3", "1/3", 0.5], ["F", "6l", 0.3866, 0.0053, 0.6672]], "relaxed_in": "r²SCAN", "starting_structure": "a calculated one from the Alexandria database"}, "values": {"electron_mass_mₑ": "over 50", "electron_masses_by_direction_mₑ": {"in the ab plane": 46, "along c": "over 50"}, "electron_density_of_states_mass_mₑ": 19, "effective_density_of_conduction_states_at_300_K_per_cm3": 2e+21, "conduction_bottom_at": "near k = (0.67, −0.33, 0.47)", "distance_to_the_next_conduction_band_of_its_spin_eV": 0.0, "distance_to_the_conduction_bottom_of_the_other_spin_eV": 0.46, "hole_mass_mₑ": "over 50", "hole_masses_by_direction_mₑ": {"in the ab plane": "over 50", "along c": "over 50"}, "hole_density_of_states_mass_mₑ": 26, "effective_density_of_valence_states_at_300_K_per_cm3": 3.4e+21, "valence_top_at": "near k = (0.67, −0.33, 0.15)", "distance_to_the_next_valence_band_of_its_spin_eV": "over 3", "distance_to_the_valence_top_of_the_other_spin_eV": "over 3"}, "ground_state": {"method": "r²SCAN", "program": "dft", "energy_above_hull_meV_per_atom": 46, "magnetic_order": "ferromagnetic", "kind_of_order_is_decided_in_this_method": false}, "notes_on_the_results": {"notes": ["Electrons, whose edge lies at a point near k = (0.67, −0.33, 0.47): 46.5 mₑ in the ab plane and 120 along c, with a harmonic mean of 58. Their density-of-states mass, that of one band with both spins which would hold as many carriers as all their valleys do, is 18.5 mₑ. At the edge's own wavevector, the next band of its spin lies 0.09 eV higher. Among the states within 0.1 eV of the edge, that vertical distance falls to zero. The other spin's edge lies about 0.46 eV higher.", "The valence band comes within 0.02 eV of its top at a point near k = (0.67, −0.33, 0.47) too.", "Holes, whose edge lies at a point near k = (0.67, −0.33, 0.15): 110 mₑ in the ab plane and 1600 along c, with a harmonic mean of 160. Their band comes within 0.02 eV of that edge at a point near k = (0.67, −0.33, 0.47), where the gap counts as direct. Their density-of-states mass, that of one band with both spins which would hold as many carriers as all their valleys do, is 26.3 mₑ. At the edge's own wavevector, the next band of its spin lies 5.64 eV lower. Among the states within 0.1 eV of the edge, that vertical distance falls to about 5.34 eV. The other spin's edge lies about 5.37 eV lower.", "The gap of these bands, 0.89 eV, is well under HSE06's, 2.44, so their edges may be other states than the real ones, or have other shapes.", "The remaining notes are on the crystal's structure and ground state.", "The magnetic order is undecided, since the lowest states are too close to rank with confidence.", "Without a U, the gap in r²SCAN of a compound with moments on an open d shell can be several times too narrow."], "on_the_method": {"known_error": "We have no test on magnets or on bands as narrow as its electrons' and holes', whose masses depend strongly on the functional, and whose real carriers often hop as small polarons."}}, "run_times": {"this_property": ["r²SCAN single point with band energies, 4 runs (9 atoms, 294 k-points, spin-polarised): from 5 s (bands at 40 k-points) to 27 s (bands at 320 k-points) on 16 vCPUs, summing to 62 s.", "r²SCAN single point with band energies (9 atoms, 294 k-points, bands at 2 k-points, spin-polarised): 22 s on 4 vCPUs (Intel Xeon).", "BoltzTraP2, band interpolation and Boltzmann transport (9 atoms, 4 bands, 55 irreducible k-points): 5 s on 4 vCPUs (AMD EPYC).", "Together these used 18 vCPU-minutes."]}}